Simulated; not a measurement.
{"formula": "ThC2", "space_group": "C2/c", "property": "formation and cohesive energy", "units": {"formation energy": "eV per atom", "cohesive energy": "eV per atom"}, "notes": ["These energies are for 0 K, without zero-point motion, and without spin–orbit coupling unless their method names it.", "The starting structure is a calculated one from the Materials Project, with 6 atoms in the primitive cell.", "A method without structure_from relaxed the crystal itself. Its time sums all of its runs on this crystal, with any search of magnetic orders. A method with structure_from starts from that ground state, whose runs its time leaves out, and so does one with relaxed_again_from, which then relaxes the crystal by its own method. Runs on elements and free atoms, which many crystals share, are mostly left out too. Machines differ, so like runs' times can differ severalfold. K-points are counted before symmetry."], "calculated": {"learned potentials": [{"method": "MACE-MPA-0 (a learned potential that was trained on PBE), at its own relaxed structure and not DFT's", "program": "UPET 0.3.1; MACE 0.3.16; ASE 3.30", "values": {"formation energy": -0.226}, "vCPU_hours": 0.2, "longest_run": "The learned potentials MACE-MPA-0, PET-MAD, PET-OMat and PET-OMATPES, relaxation in each (6 atoms): 35 s on 4 vCPUs (AMD EPYC)", "time_is_shared_with": ["PET-MAD", "PET-OMATPES", "PET-OMat"]}, {"method": "PET-MAD (a learned potential that was trained on r²SCAN), at its own relaxed structure and not DFT's", "program": "UPET 0.3.1; MACE 0.3.16; ASE 3.30", "values": {"formation energy": -0.403}, "vCPU_hours": 0.2, "longest_run": "The learned potentials MACE-MPA-0, PET-MAD, PET-OMat and PET-OMATPES, relaxation in each (6 atoms): 35 s on 4 vCPUs (AMD EPYC)", "time_is_shared_with": ["PET-OMATPES", "PET-OMat", "MACE-MPA-0"]}, {"method": "PET-OMat (a learned potential that was trained on PBE), at its own relaxed structure and not DFT's", "program": "UPET 0.3.1; MACE 0.3.16; ASE 3.30", "values": {"formation energy": -0.254}, "vCPU_hours": 0.2, "longest_run": "The learned potentials MACE-MPA-0, PET-MAD, PET-OMat and PET-OMATPES, relaxation in each (6 atoms): 35 s on 4 vCPUs (AMD EPYC)", "time_is_shared_with": ["PET-MAD", "PET-OMATPES", "MACE-MPA-0"]}, {"method": "PET-OMATPES (a learned potential that was trained on r²SCAN), at its own relaxed structure and not DFT's", "program": "UPET 0.3.1; MACE 0.3.16; ASE 3.30", "values": {"formation energy": -0.386}, "vCPU_hours": 0.2, "longest_run": "The learned potentials MACE-MPA-0, PET-MAD, PET-OMat and PET-OMATPES, relaxation in each (6 atoms): 35 s on 4 vCPUs (AMD EPYC)", "time_is_shared_with": ["PET-MAD", "PET-OMat", "MACE-MPA-0"]}], "the local density approximation": [{"method": "LDA", "program": "our DFT code", "notes": ["Its PAW files were made for PBE, and in tests two programs' LDA formation energies typically differed by 0.01 eV per atom, and by 0.02 in oxides."], "values": {"formation energy": -0.243}, "vCPU_hours": 0.13, "longest_run": "Our DFT code, LDA relaxation (6 atoms, 486 k-points, 7 steps): 11 s on 4 vCPUs (AMD EPYC)"}], "GGAs": [{"method": "BLYP", "program": "our DFT code", "values": {"formation energy": -0.349}, "vCPU_hours": 0.15, "longest_run": "Our DFT code, BLYP relaxation (6 atoms, 864 k-points, 5 steps): 10 s on 16 vCPUs (Intel Xeon)"}, {"method": "PBE", "program": "VASP 6.6.1", "values": {"formation energy": -0.254}}, {"method": "PBE", "program": "our DFT code", "values": {"formation energy": -0.256}, "vCPU_hours": 0.2, "longest_run": "Our DFT code, PBE relaxation (6 atoms, 1,014 k-points, 6 steps): 17 s on 16 vCPUs (Intel Xeon)"}, {"method": "PBEsol", "program": "our DFT code", "values": {"formation energy": -0.25}, "vCPU_hours": 0.19, "longest_run": "Our DFT code, PBEsol single point (6 atoms, 1,014 k-points): 18 s on 4 vCPUs (Intel Xeon)"}, {"method": "PBEsol", "program": "VASP 6.6.1", "values": {"formation energy": -0.25}}, {"method": "revPBE", "program": "our DFT code", "values": {"formation energy": -0.246}, "vCPU_hours": 0.18, "longest_run": "Our DFT code, revPBE relaxation (6 atoms, 1,014 k-points, 6 steps): 16 s on 16 vCPUs (AMD EPYC)"}, {"method": "RPBE", "program": "our DFT code", "values": {"formation energy": -0.244}, "vCPU_hours": 0.15, "longest_run": "Our DFT code, RPBE single point (6 atoms, 384 k-points, light settings): 10 s on 4 vCPUs (Intel Xeon)"}], "GGAs with dispersion forces": [{"method": "BEEF-vdW", "program": "VASP 6.6.1", "values": {"formation energy": -0.305}}, {"method": "optB86b-vdW", "program": "VASP 6.6.1", "values": {"formation energy": -0.335}}, {"method": "optB88-vdW", "program": "VASP 6.6.1", "values": {"formation energy": -0.377}}, {"method": "rev-vdW-DF2", "program": "VASP 6.6.1", "values": {"formation energy": -0.334}}, {"method": "rVV10", "program": "VASP 6.6.1", "values": {"formation energy": -0.304}}, {"method": "vdW-DF-cx", "program": "VASP 6.6.1", "values": {"formation energy": -0.324}}, {"method": "vdW-DF2", "program": "VASP 6.6.1", "values": {"formation energy": -0.415}}, {"method": "vdW-DF3-opt2", "program": "VASP 6.6.1", "values": {"formation energy": -0.332}}, {"method": "BEEF-vdW, with its ensemble's spread", "program": "VASP 6.6.1", "relaxed_again_from": "r²SCAN", "uncertainty_of_the_calculation": {"formation energy": 0.15}, "values": {"formation energy": -0.305}}], "meta-GGAs": [{"method": "LAK", "program": "VASP 6.6.1", "values": {"formation energy": -0.337}}, {"method": "MS2", "program": "VASP 6.6.1", "values": {"formation energy": -0.232}}, {"method": "OFR2", "program": "VASP 6.6.1", "notes": ["In our tests this functional took one or more elements, which it isn't run on, to energies that seem too low by over 0.1 eV per atom. A compound could do the same."], "values": {"formation energy": -0.394}}, {"method": "revTPSS", "program": "VASP 6.6.1", "notes": ["In our tests this functional took one or more elements, which it isn't run on, to energies that seem too low by over 0.1 eV per atom. A compound could do the same."], "values": {"formation energy": -0.36}}, {"method": "r²SCAN", "program": "our DFT code", "values": {"formation energy": -0.393, "cohesive energy": 7.45}, "vCPU_hours": 0.2, "longest_run": "Our DFT code, r²SCAN relaxation (6 atoms, 1,014 k-points, 6 steps): 11 s on 16 vCPUs (AMD EPYC)"}, {"method": "r²SCAN", "program": "VASP 6.6.1", "values": {"formation energy": -0.388, "cohesive energy": 7.44}}, {"method": "r²SCAN+D4", "program": "our DFT code", "values": {"formation energy": -0.397}, "vCPU_hours": 0.23, "longest_run": "Our DFT code, r²SCAN+D4 single point (6 atoms, 1,014 k-points): 22 s on 4 vCPUs (Intel Xeon)"}, {"method": "r²SCAN+rVV10", "program": "our DFT code", "values": {"formation energy": -0.404, "cohesive energy": 7.66}, "vCPU_hours": 0.18, "H100_GPU_hours": 0.0011, "longest_run": "Our DFT code, r²SCAN+rVV10 single point with band energies (6 atoms, 500 k-points, bands at 649 k-points): 42 s on 4 vCPUs (Intel Xeon)"}, {"method": "r²SCAN-L", "program": "VASP 6.6.1", "notes": ["In our tests this functional took one or more elements, which it isn't run on, to energies that seem too low by over 0.1 eV per atom. A compound could do the same."], "values": {"formation energy": -0.413}}, {"method": "SCAN", "program": "VASP 6.6.1", "values": {"formation energy": -0.326}}, {"method": "r²SCAN+rVV10, corrected for spin–orbit coupling", "program": "our DFT code", "structure_from": "r²SCAN+rVV10", "spin_orbit_shift_from": {"formation energy": "r²SCAN+rVV10+SOC in our DFT code"}, "values": {"formation energy": -0.398}, "vCPU_hours": 0.067, "longest_run": "Our DFT code, r²SCAN+rVV10+SOC single point with density of states (6 atoms, 240 k-points, 1,920-point k-mesh for the density of states): 15 s on 16 vCPUs (AMD EPYC)"}, {"method": "r²SCAN, corrected for spin–orbit coupling", "program": "our DFT code", "structure_from": "r²SCAN", "spin_orbit_shift_from": {"formation energy": "r²SCAN+SOC in our DFT code"}, "values": {"formation energy": -0.386}, "vCPU_hours": 0.084, "longest_run": "Our DFT code, r²SCAN+SOC single point with density of states (6 atoms, 240 k-points, 1,920-point k-mesh for the density of states): 19 s on 16 vCPUs (AMD EPYC)"}], "hybrid functionals": [{"method": "B3LYP", "program": "our DFT code", "values": {"formation energy": -0.38}, "vCPU_hours": 0.74, "longest_run": "Our DFT code, B3LYP relaxation (6 atoms, 147 k-points, 6 steps): 2.2 min on 16 vCPUs (AMD EPYC)"}, {"method": "HSE06", "program": "our DFT code", "values": {"formation energy": -0.302}, "vCPU_hours": 1.1, "longest_run": "Our DFT code, HSE06 relaxation (6 atoms, 147 k-points, 6 steps): 3.3 min on 16 vCPUs (Intel Xeon)"}, {"method": "HSE06", "program": "VASP 6.6.1", "values": {"formation energy": -0.303}}, {"method": "HSE06+D3", "program": "our DFT code", "values": {"formation energy": -0.306}, "vCPU_hours": 0.88, "H100_GPU_hours": 0.0011, "longest_run": "Our DFT code, HSE06+D3 relaxation (6 atoms, 147 k-points, 6 steps): 2.8 min on 16 vCPUs (AMD EPYC)"}, {"method": "HSEsol", "program": "our DFT code", "values": {"formation energy": -0.302}, "vCPU_hours": 1.3, "longest_run": "Our DFT code, HSEsol relaxation (6 atoms, 147 k-points, 7 steps): 4.5 min on 16 vCPUs (AMD EPYC)"}, {"method": "PBE0", "program": "our DFT code", "values": {"formation energy": -0.313}, "vCPU_hours": 1.0, "longest_run": "Our DFT code, PBE0 relaxation (6 atoms, 147 k-points, 6 steps): 3.3 min on 16 vCPUs (AMD EPYC)"}, {"method": "r²SCAN0", "program": "our DFT code", "values": {"formation energy": -0.399}, "vCPU_hours": 0.73, "longest_run": "Our DFT code, r²SCAN0 relaxation (6 atoms, 147 k-points, 6 steps): 2.2 min on 16 vCPUs (AMD EPYC)"}, {"method": "r²SCANh", "program": "our DFT code", "values": {"formation energy": -0.396}, "vCPU_hours": 0.67, "longest_run": "Our DFT code, r²SCANh relaxation (6 atoms, 147 k-points, 6 steps): 2.0 min on 16 vCPUs (AMD EPYC)"}, {"method": "HSE06, corrected for spin–orbit coupling", "program": "our DFT code", "structure_from": "HSE06", "spin_orbit_shift_from": {"formation energy": "r²SCAN+SOC in our DFT code"}, "values": {"formation energy": -0.296}, "vCPU_hours": 0.067, "longest_run": "Our DFT code, r²SCAN+SOC single point with density of states (6 atoms, 240 k-points, 1,920-point k-mesh for the density of states): 15 s on 16 vCPUs (AMD EPYC)"}], "the RPA": [{"method": "RPA", "program": "VASP 6.6.1", "structure_from": "r²SCAN", "uncertainty_of_the_calculation": {"formation energy": 0.21}, "notes": ["In our tests VASP's RPA missed the measured formation enthalpies of seven relaxed compounds of Th, U, Np and Pu by 0.20 eV per atom on average, mostly by binding them too weakly, and r²SCAN by 0.07.", "The RPA's orbitals, r²SCAN's and not PBEsol's, were chosen here partly because they matched measured energies and volumes slightly better, in tests that may have included this crystal."], "values": {"formation energy": -0.26}}]}, "without_a_value": [{"methods": ["revPBE+D3 in our DFT code"]}, {"methods": ["r²SCAN+D3 in our DFT code"]}, {"methods": ["AM05 in VASP"], "why": "It ran, and gave no value of this that we count. Its report says: Elemental C couldn't be calculated in AM05, so there is no formation energy."}, {"methods": ["r²SCAN in ABINIT"], "why": "Our set-up doesn't run it."}, {"methods": ["PBE+D3 in our DFT code"]}, {"methods": ["AFQMC on cohesion, on r²SCAN in our DFT code"], "why": "Our set-up doesn't run it: This set-up of AFQMC has no energy for a free atom of Th."}, {"methods": ["diffusion Monte Carlo on cohesion, on r²SCAN in our DFT code"], "why": "Our set-up doesn't run it: This tool has no energy for a free atom of Th."}]}